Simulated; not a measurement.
{"formula": "CoTa2O6", "space_group": "P4_2/mnm", "property": "altermagnetism and spin splitting", "method": {"name": "r²SCAN+U (U = 2.3 eV on Co)", "program": "dft", "known_error": "Its classing of a given order agreed with a second analysis for all 137 antiferromagnets in our tests, so it is as sure as the calculated order and structure."}, "notes": ["These values belong to the calculated collinear order, which may well not be the real one, and another order would have others.", "In the calculated order, spins are opposed in half of the Co–Co pairs at 4.75 Å and in half at 5.68 Å. The real crystal's pattern can be another.", "The values leave out spin–orbit coupling.", "The remaining notes are on the crystal's structure and ground state.", "In our tests on oxides, the gap in r²SCAN with a U missed measured ones by 0.5 eV on average, and was about as often too wide as too narrow.", "r²SCAN+U can choose the wrong magnetic order, or give one to a crystal that really has none."], "values": {"is_altermagnet": false, "largest_spin_moment_within_a_sphere_μB": 2.62, "best_other_order_less_best_altermagnet_meV_per_magnetic_atom": -3.3}, "structure": {"cell": {"a": 4.749, "c": 9.162}, "sites": [["Co", "2a", 0, 0, 0], ["Ta", "4e", 0, 0, 0.331], ["O", "4f", 0.3113, 0.3113, 0], ["O", "8j", 0.2954, 0.2954, 0.3231]], "relaxed_in": "r²SCAN+U (U = 2.3 eV on Co)", "starting_structure": "a measured one from the Crystallography Open Database"}, "ground_state": {"method": "r²SCAN+U", "program": "dft", "energy_above_hull_meV_per_atom": 0, "magnetic_order": "antiferromagnetic"}, "notes_on_the_results": {"notes": ["It isn't an altermagnet, since a translation takes one spin's atoms to the other's, which makes the two spins' bands the same at every k-point. Of the orders that were searched, the best altermagnet lies 3.3 meV per Co higher. That compares the best order of each sort on the structure and k-points of the search's rougher runs, and so leaves out what each gains by relaxing."]}}